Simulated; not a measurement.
{"material": "amorphous Ga₀.₇Nb₀.₃O₁.₈ on monolayer MoS₂", "family": "amorphous insulators on monolayer channels", "design": {"channel": "MoS2", "host": "Ga", "guest": "Nb", "share": 0.3, "nitrogen": 0}, "what": "one periodic stack of amorphous Ga₀.₇Nb₀.₃O₁.₈ and monolayer MoS₂, with two interfaces", "formula": "Ga31Mo12Nb13H8O83S24", "method": "A stack is periodic, with one perfect trigonal prismatic sheet of 12 formula units between the two faces of a film of the insulator. The film was melted and quenched alone by the learned potential PET-MAD, with every mass set to 25 u, and four hydrogens on each face, which extra anions balance (two H₂O in an oxide). Restraints kept it within 21 Å, the anions apart, and each hydrogen on an anion near its face. That potential, with D3's dispersion, laid the sheet on the film and set the stack's height. Then r²SCAN+rVV10 relaxed its atoms for up to about eight steps at Γ, and r²SCAN at one other k-point lined up the sheet and the film's middle by the potentials at their atoms. The insulator's edges are medians over 6 cells of the glass alone, which PET-MAD quenched and r²SCAN relaxed. They are from PBE0 with 1/ε∞ of exact exchange, in one snapshot of PET-MAD's zero-point and 300 K vibrations. The sheet is cut from the 2H crystal, as r²SCAN+rVV10 relaxes that. Its edges are the free sheet's in HSE06, each moved as spin–orbit coupling moves r²SCAN's. The code is our DFT code, but for the crystal, the spin–orbit shifts and the glass's ε∞, which are VASP's.", "check_against_measurements": {"summary": "This method failed its check, against 20 barriers for holes by photoemission on MoS₂ and WS₂ of one or more layers. A change of insulator was 1.31 eV off (root mean square), where 0.5 was allowed and predicting no change gives 1.28. The values were 1.0 eV off, and the worst, one each of TiO₂ and ZnO, 2.5 eV. Three changes of channel on silica were 0.95 eV off, against 0.57. Six conduction edges by internal photoemission were from 0.4 eV too low to 1.4 eV too high. These figures are from before hydrogen was tethered to the anions in the melt. The channel's gap, which the barrier for electrons subtracts, is unchecked, as are the density, the permittivity and the bonds.", "properties": {}}, "caveats": ["The barriers rest on the dipoles of the film's faces, which the potential and the assumed amount of hydrogen set, and the standard errors leave that out. The potential feels no long-range field, and nothing keeps a film unpolarised. So a stack's barriers are for the film's middle, between faces whose own can differ by 2 eV. An insulator that is grown on a sheet may meet it quite differently, and its screening of the sheet's gap isn't included.", "A stack has a gap if r²SCAN gives it over 0.3 eV at its one k-point. The others are averaged in, and the mean is unsound if they are the majority.", "By our own rule, a cell is partly crystallised if its cations' strongest Bragg peak is over half a perfect crystal's. Glassy ones have 0.15 to 0.4 of it, and some lie between.", "The hybrid's gaps of these glasses can miss those of real films by about 2 eV either way. Silica's is 9.9 eV against a measured 8.9 (Afanas'ev and Stesmans, 2000).", "The quick quench leaves defects in some films, such as molecules of water, or silicon with under four anions."], "this_stack": {"electron_barrier_ev": 1.067, "hole_barrier_ev": 2.747, "r2scan_gap_at_one_k_point_ev": 1.917}, "mean_of_all_stacks": {"electron_barrier_ev": 1.098, "hole_barrier_ev": 2.716, "percent_with_a_gap": 100.0}, "partly_crystallised": false, "strongest_bragg_peak_of_the_cations": 0.203, "closest_pair_across_without_hydrogen": {"atoms": "S–O", "angstrom": 2.95}, "hydrogens_on_no_anion": 0, "oxygens_with_two_or_more_hydrogens": 1, "quench_ps": 15.0, "structure_from_learned_potential": {"lattice_angstrom": [[11.0, 0.0, 0.0], [-5.5, 9.526, 0.0], [0.0, 0.0, 26.501]], "sites_fractional": [["Mo", 0.1661, 0.6642, 0.0564], ["S", 0.8325, 0.3314, 0.9971], ["S", 0.8327, 0.3305, 0.1144], ["Mo", 0.3325, 0.9967, 0.0558], ["S", 0.9997, 0.6633, 0.9974], ["S", 0.999, 0.6638, 0.1149], ["Mo", 0.1663, 0.1637, 0.0556], ["S", 0.8326, 0.8294, 0.9971], ["S", 0.831, 0.8282, 0.1139], ["Mo", 0.333, 0.4981, 0.0559], ["S", 0.9987, 0.1631, 0.9973], ["S", 0.9998, 0.1655, 0.1136], ["Mo", 0.4996, 0.8307, 0.0562], ["S", 0.1663, 0.4991, 0.9977], ["S", 0.1659, 0.4974, 0.1147], ["Mo", 0.5004, 0.3309, 0.0556], ["S", 0.1663, 0.9968, 0.9972], ["S", 0.166, 0.9975, 0.1144], ["Mo", 0.666, 0.662, 0.0559], ["S", 0.3334, 0.3316, 0.9971], ["S", 0.3329, 0.331, 0.1142], ["Mo", 0.8321, 0.9963, 0.0558], ["S", 0.5015, 0.6651, 0.998], ["S", 0.4999, 0.664, 0.1148], ["Mo", 0.6661, 0.1637, 0.0557], ["S", 0.3324, 0.8297, 0.9975], ["S", 0.3327, 0.8314, 0.1148], ["Mo", 0.8324, 0.4971, 0.0561], ["S", 0.4992, 0.1635, 0.997], ["S", 0.4993, 0.1638, 0.1143], ["Mo", 0.9995, 0.8298, 0.0559], ["S", 0.667, 0.497, 0.9972], ["S", 0.6658, 0.4965, 0.1148], ["Mo", 0.9995, 0.3316, 0.0554], ["S", 0.6658, 0.9967, 0.9971], ["S", 0.6669, 0.9978, 0.1147], ["Ga", 0.147, 0.8864, 0.5905], ["O", 0.8097, 0.5574, 0.4595], ["O", 0.6731, 0.5275, 0.3317], ["O", 0.1099, 0.5206, 0.6366], ["O", 0.5292, 0.1941, 0.6144], ["O", 0.5758, 0.7742, 0.3888], ["O", 0.23, 0.5093, 0.5423], ["Ga", 0.2801, 0.3935, 0.5819], ["Ga", 0.1113, 0.7642, 0.7057], ["O", 0.9411, 0.8839, 0.8096], ["Ga", 0.0787, 0.5395, 0.3172], ["Ga", 0.5955, 0.2436, 0.4335], ["Ga", 0.3165, 0.8348, 0.3322], ["O", 0.3551, 0.7448, 0.6305], ["O", 0.1369, 0.4061, 0.3136], ["O", 0.9255, 0.6607, 0.6813], ["O", 0.0689, 0.4189, 0.8069], ["O", 0.9583, 0.7013, 0.3653], ["O", 0.7542, 0.2364, 0.4566], ["Ga", 0.217, 0.638, 0.5849], ["Nb", 0.3254, 0.1912, 0.515], ["O", 0.4598, 0.1082, 0.7146], ["O", 0.7273, 0.9447, 0.4738], ["O", 0.9769, 0.469, 0.3792], ["Nb", 0.7909, 0.5201, 0.7355], ["O", 0.5902, 0.47, 0.8799], ["O", 0.7597, 0.3287, 0.7111], ["O", 0.4933, 0.0863, 0.8169], ["Nb", 0.7928, 0.6598, 0.6227], ["Nb", 0.3306, 0.6126, 0.6807], ["O", 0.6991, 0.2943, 0.3695], ["O", 0.2419, 0.2517, 0.805], ["Ga", 0.6523, 0.5077, 0.5011], ["O", 0.4987, 0.7236, 0.7124], ["O", 0.1199, 0.2685, 0.6176], ["O", 0.2019, 0.9044, 0.6566], ["O", 0.4476, 0.2687, 0.3988], ["O", 0.1314, 0.7739, 0.4486], ["O", 0.2046, 0.21, 0.2366], ["Ga", 0.2, 0.2819, 0.2965], ["Ga", 0.3075, 0.9375, 0.8162], ["O", 0.3425, 0.5882, 0.7961], ["O", 0.3339, 0.2392, 0.6696], ["O", 0.7296, 0.8658, 0.2835], ["Ga", 0.8543, 0.2729, 0.394], ["O", 0.9188, 0.5108, 0.2815], ["O", 0.1982, 0.9178, 0.7556], ["Nb", 0.5687, 0.7771, 0.4604], ["Ga", 0.2786, 0.0632, 0.6984], ["O", 0.6506, 0.009, 0.6615], ["Ga", 0.8668, 0.112, 0.7489], ["O", 0.1205, 0.0816, 0.7226], ["O", 0.2338, 0.4178, 0.7172], ["Nb", 0.111, 0.0512, 0.7983], ["O", 0.9852, 0.8385, 0.2856], ["Ga", 0.1321, 0.6047, 0.7902], ["O", 0.8856, 0.9176, 0.3722], ["O", 0.7667, 0.1048, 0.352], ["O", 0.2004, 0.1121, 0.4453], ["Nb", 0.6555, 0.1317, 0.6121], ["O", 0.2455, 0.4125, 0.4227], ["O", 0.2041, 0.78, 0.5523], ["O", 0.1239, 0.3363, 0.8951], ["O", 0.641, 0.0534, 0.5491], ["O", 0.9528, 0.5858, 0.7742], ["O", 0.5407, 0.3147, 0.4906], ["O", 0.0475, 0.5052, 0.4713], ["O", 0.7173, 0.1181, 0.7789], ["O", 0.2611, 0.6573, 0.3606], ["O", 0.3805, 0.5157, 0.6341], ["Ga", 0.6422, 0.073, 0.8487], ["O", 0.4092, 0.7813, 0.4797], ["O", 0.2297, 0.9408, 0.3576], ["O", 0.3745, 0.4191, 0.3252], ["O", 0.7211, 0.7749, 0.6364], ["O", 0.3535, 0.5882, 0.9018], ["O", 0.6177, 0.7373, 0.8334], ["O", 0.3561, 0.0388, 0.4839], ["Nb", 0.7297, 0.9175, 0.3481], ["O", 0.6612, 0.4833, 0.6637], ["Ga", 0.29, 0.5069, 0.3625], ["O", 0.9872, 0.2317, 0.4266], ["O", 0.2105, 0.0134, 0.8464], ["Ga", 0.7772, 0.1217, 0.5005], ["Ga", 0.579, 0.1171, 0.3404], ["Nb", 0.4404, 0.7127, 0.849], ["O", 0.1336, 0.137, 0.3442], ["Ga", 0.165, 0.2451, 0.6846], ["Ga", 0.2879, 0.8489, 0.4902], ["Nb", 0.6114, 0.2084, 0.7548], ["O", 0.5227, 0.9001, 0.8728], ["O", 0.9718, 0.135, 0.8066], ["Ga", 0.2251, 0.3986, 0.7869], ["O", 0.1986, 0.6654, 0.7247], ["Ga", 0.0525, 0.9252, 0.3463], ["O", 0.6362, 0.3757, 0.7816], ["Nb", 0.9766, 0.6104, 0.4267], ["O", 0.5806, 0.6243, 0.4829], ["O", 0.2225, 0.2882, 0.5106], ["O", 0.7263, 0.6385, 0.753], ["Nb", 0.8424, 0.6204, 0.2981], ["O", 0.5053, 0.2197, 0.299], ["Ga", 0.8579, 0.851, 0.2401], ["Ga", 0.1398, 0.2124, 0.4081], ["O", 0.9688, 0.2179, 0.6961], ["Ga", 0.7613, 0.7951, 0.7879], ["Ga", 0.5088, 0.3647, 0.3401], ["Ga", 0.9957, 0.3309, 0.6395], ["Ga", 0.9705, 0.2669, 0.8528], ["O", 0.2654, 0.756, 0.8297], ["Ga", 0.6588, 0.8553, 0.6824], ["O", 0.7984, 0.2007, 0.8797], ["O", 0.7092, 0.5538, 0.5656], ["Ga", 0.499, 0.3398, 0.6333], ["O", 0.7785, 0.9206, 0.7368], ["O", 0.4896, 0.0548, 0.4044], ["O", 0.9562, 0.2449, 0.5235], ["O", 0.9414, 0.0015, 0.2015], ["O", 0.1877, 0.7191, 0.2815], ["Ga", 0.3251, 0.0688, 0.4101], ["Nb", 0.1041, 0.3786, 0.4868], ["O", 0.9592, 0.7854, 0.5904], ["O", 0.2226, 0.0611, 0.5627], ["O", 0.7823, 0.6594, 0.2368], ["O", 0.4184, 0.3444, 0.5703], ["O", 0.4964, 0.9416, 0.3124], ["O", 0.8312, 0.2855, 0.6092], ["H", 0.0352, 0.0669, 0.2142], ["H", 0.4305, 0.1696, 0.2751], ["H", 0.2438, 0.2772, 0.2093], ["H", 0.1356, 0.7521, 0.262], ["H", 0.1324, 0.2657, 0.9135], ["H", 0.2697, 0.4907, 0.8998], ["H", 0.593, 0.4288, 0.848], ["H", 0.614, 0.5643, 0.871]]}, "structure_after_r2scan": {"lattice_angstrom": [[11.0, 0.0, 0.0], [-5.5, 9.526, 0.0], [0.0, 0.0, 26.501]], "sites_fractional": [["Mo", 0.1444, 0.6912, 0.0623], ["S", 0.8105, 0.3579, 0.003], ["S", 0.8114, 0.3578, 0.1211], ["Mo", 0.311, 0.0244, 0.0621], ["S", 0.9775, 0.6911, 0.0034], ["S", 0.9776, 0.6906, 0.1214], ["Mo", 0.1436, 0.1906, 0.0621], ["S", 0.8103, 0.8569, 0.0036], ["S", 0.809, 0.8553, 0.1212], ["Mo", 0.3109, 0.525, 0.0622], ["S", 0.9762, 0.1898, 0.0032], ["S", 0.9777, 0.1925, 0.1208], ["Mo", 0.4781, 0.8582, 0.0629], ["S", 0.1447, 0.5252, 0.003], ["S", 0.1438, 0.5242, 0.121], ["Mo", 0.4779, 0.3575, 0.062], ["S", 0.1437, 0.0237, 0.0033], ["S", 0.1446, 0.0244, 0.121], ["Mo", 0.6436, 0.6896, 0.0626], ["S", 0.3109, 0.358, 0.0032], ["S", 0.3109, 0.3577, 0.1208], ["Mo", 0.8106, 0.024, 0.0627], ["S", 0.479, 0.6926, 0.0042], ["S", 0.4772, 0.6905, 0.1216], ["Mo", 0.6446, 0.1911, 0.0622], ["S", 0.3117, 0.8577, 0.0033], ["S", 0.3106, 0.8579, 0.1214], ["Mo", 0.8106, 0.5241, 0.0623], ["S", 0.4779, 0.1908, 0.0031], ["S", 0.4777, 0.191, 0.1211], ["Mo", 0.9774, 0.8573, 0.0625], ["S", 0.6442, 0.5243, 0.0031], ["S", 0.6435, 0.5226, 0.1213], ["Mo", 0.9776, 0.3581, 0.0617], ["S", 0.6442, 0.024, 0.0036], ["S", 0.6448, 0.0251, 0.1216], ["Ga", 0.1483, 0.8758, 0.5908], ["O", 0.8131, 0.5448, 0.4568], ["O", 0.6795, 0.5208, 0.328], ["O", 0.1217, 0.5152, 0.6359], ["O", 0.54, 0.194, 0.614], ["O", 0.5787, 0.7642, 0.3885], ["O", 0.2349, 0.4997, 0.5407], ["Ga", 0.2839, 0.3832, 0.5802], ["Ga", 0.1052, 0.7445, 0.7081], ["O", 0.9414, 0.876, 0.8082], ["Ga", 0.0831, 0.5293, 0.3149], ["Ga", 0.6019, 0.2371, 0.431], ["Ga", 0.3215, 0.8249, 0.3312], ["O", 0.3724, 0.7336, 0.6265], ["O", 0.1432, 0.3973, 0.3118], ["O", 0.9256, 0.6491, 0.6732], ["O", 0.0655, 0.4083, 0.8017], ["O", 0.964, 0.6927, 0.3631], ["O", 0.7591, 0.228, 0.4543], ["Ga", 0.2263, 0.6303, 0.5834], ["Nb", 0.3293, 0.1804, 0.5137], ["O", 0.4627, 0.0972, 0.7135], ["O", 0.7296, 0.937, 0.4729], ["O", 0.9805, 0.4593, 0.377], ["Nb", 0.7922, 0.5104, 0.7289], ["O", 0.5884, 0.4568, 0.877], ["O", 0.7626, 0.3166, 0.707], ["O", 0.5002, 0.0851, 0.816], ["Nb", 0.7986, 0.6555, 0.6189], ["Nb", 0.3414, 0.6045, 0.6788], ["O", 0.7052, 0.2854, 0.367], ["O", 0.247, 0.242, 0.801], ["Ga", 0.6565, 0.4976, 0.4991], ["O", 0.5084, 0.7144, 0.7115], ["O", 0.1247, 0.2599, 0.6167], ["O", 0.1964, 0.8869, 0.6572], ["O", 0.4542, 0.2609, 0.3961], ["O", 0.1334, 0.7644, 0.4483], ["O", 0.2334, 0.2059, 0.2371], ["Ga", 0.2083, 0.2744, 0.2948], ["Ga", 0.3143, 0.9365, 0.8156], ["O", 0.3326, 0.5768, 0.7968], ["O", 0.3365, 0.2257, 0.6684], ["O", 0.729, 0.8508, 0.2836], ["Ga", 0.8595, 0.2631, 0.392], ["O", 0.9255, 0.5046, 0.2792], ["O", 0.2037, 0.9127, 0.7554], ["Nb", 0.5722, 0.7684, 0.4601], ["Ga", 0.2789, 0.0484, 0.6978], ["O", 0.6585, 0.0059, 0.6604], ["Ga", 0.8728, 0.1051, 0.7481], ["O", 0.1206, 0.0699, 0.7206], ["O", 0.2426, 0.4108, 0.7154], ["Nb", 0.1128, 0.0415, 0.7966], ["O", 0.9911, 0.8339, 0.2846], ["Ga", 0.1527, 0.5995, 0.7862], ["O", 0.8909, 0.9103, 0.3717], ["O", 0.7712, 0.0944, 0.3504], ["O", 0.2075, 0.1047, 0.4435], ["Nb", 0.6664, 0.1322, 0.6116], ["O", 0.2473, 0.4024, 0.4209], ["O", 0.209, 0.772, 0.5524], ["O", 0.1329, 0.3388, 0.8916], ["O", 0.6473, 0.0523, 0.5486], ["O", 0.978, 0.5983, 0.7606], ["O", 0.544, 0.3049, 0.4882], ["O", 0.0528, 0.4962, 0.4687], ["O", 0.7226, 0.1114, 0.7775], ["O", 0.2631, 0.647, 0.3599], ["O", 0.3895, 0.5013, 0.6324], ["Ga", 0.6489, 0.0721, 0.8478], ["O", 0.4117, 0.7718, 0.4789], ["O", 0.2348, 0.9312, 0.3566], ["O", 0.3812, 0.412, 0.3249], ["O", 0.7235, 0.7672, 0.6336], ["O", 0.3658, 0.5904, 0.9025], ["O", 0.6133, 0.7254, 0.828], ["O", 0.3617, 0.0297, 0.482], ["Nb", 0.7332, 0.9064, 0.3476], ["O", 0.665, 0.4776, 0.663], ["Ga", 0.2957, 0.4988, 0.3609], ["O", 0.9913, 0.2214, 0.4251], ["O", 0.2118, 0.0059, 0.8457], ["Ga", 0.7807, 0.1146, 0.4992], ["Ga", 0.5852, 0.1077, 0.3382], ["Nb", 0.4436, 0.7105, 0.8479], ["O", 0.1391, 0.1291, 0.3427], ["Ga", 0.1709, 0.2358, 0.6836], ["Ga", 0.2903, 0.8397, 0.4897], ["Nb", 0.6163, 0.1994, 0.7524], ["O", 0.5338, 0.8975, 0.8716], ["O", 0.9773, 0.1284, 0.8061], ["Ga", 0.2248, 0.3868, 0.7852], ["O", 0.2198, 0.6668, 0.721], ["Ga", 0.0579, 0.9168, 0.3455], ["O", 0.6486, 0.372, 0.778], ["Nb", 0.9817, 0.6009, 0.4247], ["O", 0.5858, 0.6161, 0.4819], ["O", 0.2243, 0.2765, 0.5091], ["O", 0.738, 0.6331, 0.7507], ["Nb", 0.851, 0.6161, 0.2957], ["O", 0.5097, 0.2097, 0.2973], ["Ga", 0.8655, 0.8512, 0.2393], ["Ga", 0.144, 0.2028, 0.4066], ["O", 0.9766, 0.2137, 0.6961], ["Ga", 0.7632, 0.7869, 0.7852], ["Ga", 0.5166, 0.3574, 0.3374], ["Ga", 0.0045, 0.3259, 0.6397], ["Ga", 0.9762, 0.2641, 0.851], ["O", 0.2775, 0.7562, 0.8272], ["Ga", 0.6644, 0.85, 0.6798], ["O", 0.8054, 0.1999, 0.8781], ["O", 0.7127, 0.5389, 0.5638], ["Ga", 0.501, 0.3344, 0.6324], ["O", 0.7844, 0.9146, 0.7343], ["O", 0.4965, 0.048, 0.4025], ["O", 0.9602, 0.2372, 0.5212], ["O", 0.9494, 0.0226, 0.2135], ["O", 0.1966, 0.7095, 0.2798], ["Ga", 0.3322, 0.0612, 0.4082], ["Nb", 0.1095, 0.3698, 0.4849], ["O", 0.9607, 0.7839, 0.5851], ["O", 0.2286, 0.0497, 0.5615], ["O", 0.7951, 0.6599, 0.2344], ["O", 0.4212, 0.3321, 0.5682], ["O", 0.5017, 0.9303, 0.3118], ["O", 0.8432, 0.2839, 0.6076], ["H", 0.0513, 0.0683, 0.2159], ["H", 0.4414, 0.1672, 0.2705], ["H", 0.2694, 0.272, 0.2093], ["H", 0.153, 0.7407, 0.2553], ["H", 0.1408, 0.2722, 0.9131], ["H", 0.2811, 0.494, 0.8998], ["H", 0.5867, 0.4143, 0.8448], ["H", 0.6078, 0.5497, 0.8678]]}, "definitions": "The barrier for holes is the channel's valence edge less the insulator's, and that for electrons is the insulator's conduction edge less the channel's. By our own rule, the glass's valence edge passes over one filled level for every 20 anions, which in oxides usually puts it 0.2 to 0.7 eV under the highest, and with nitrogen can put it further. Its conduction edge passes over up to as many empty levels that are spread over fewer than ten atoms.", "run_times": ["r²SCAN and HSE06 on the channel in our DFT code, 2 runs (3 to 12 atoms): 8 to 30 s each on 16 vCPUs (AMD EPYC, Intel Xeon).", "melt, quench and vibrations of the glass with PET-MAD, 6 runs (112 atoms): 2,828 to 3,188 s each on 4 vCPUs (AMD EPYC).", "r²SCAN relaxation of the glass in our DFT code, 6 runs (112 atoms): 239 to 652 s each on 16 vCPUs (AMD EPYC).", "levels of the glass in our DFT code, once with HSE06 and twice with dielectric-dependent PBE0, 6 runs (112 atoms): 345 to 724 s each on 16 vCPUs (AMD EPYC, Intel Xeon).", "melt and quench of the film with PET-MAD, 16 runs (135 atoms): 1,476 to 3,249 s each on 4 vCPUs (AMD EPYC, Intel Xeon).", "relaxation of the sheet on the film with PET-MAD and D3, 16 runs (171 atoms): 397 to 659 s each on 4 vCPUs (AMD EPYC, Intel Xeon).", "r²SCAN+rVV10 relaxation of the stack in our DFT code, 16 runs (171 atoms): 58 to 159 s each on 16 vCPUs (AMD EPYC, Intel Xeon)."]}